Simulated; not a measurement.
{"formula": "TlBi(CO3)2", "space_group": "C2/c", "property": "relaxed structure and formation energy", "method": {"name": "r²SCAN", "program": "dft", "known_error": "On oxides and halides in our tests, it missed measured formation enthalpies by 0.07 eV per atom and volumes by 1% on average. Its competing phases and elements may have used any of our builds. Put on one zero, their energies agreed within 0.13 meV per atom in nine of ten, but about one magnetic run in fifty ended in another state."}, "notes": ["A learned potential took the relaxation's first steps, and DFT finished it. No distortion of lower symmetry was looked for, except any that an order of spins or orbitals brings, so the crystal may be unstable against one.", "The values with spin–orbit coupling rest on a further run, with no atom moved. All the others leave it out. In our tests on four compounds of Pb, formation energies lay 0.12 eV per atom below measured enthalpies on average without the coupling, and 0.03 below with it.", "The hull is built from a list of measured and predicted phases of these elements, in the same method. Most of those were relaxed by a learned potential and then loosely by DFT, which in a few left the potential's cell as it was.", "Without spin–orbit coupling, which lowers free atoms of Tl, Pb, Bi and Po, the cohesive energy is too high.", "A label such as O1 counts that element's sites, in the structure's order.", "Our list of phases has no other structure of this formula, so none was compared.", "With spin–orbit coupling a gap in r²SCAN is usually too narrow, so it needn't be nearer the real one than the gap without."], "values": {"formation_energy_eV_per_atom": -1.364, "energy_above_hull_meV_per_atom": 5, "cohesive_energy_eV_per_atom": 5.03, "band_gap_eV": 4.26, "gap_is_direct": true, "least_direct_gap_eV": 4.26, "density_g_per_cm3": 6.08, "volume_Å3_per_atom": 14.57, "magnetic_order": "none", "formation_energy_with_spin_orbit_eV_per_atom": -1.289, "band_gap_with_spin_orbit_eV": 3.43, "least_direct_gap_with_spin_orbit_eV": 3.43, "dimensions_of_bonding": 3, "is_polar": false, "nearest_neighbours_Å": {"C–O": 1.25, "Bi–O": 2.39, "Tl–O": 2.84}, "neighbours": {"Tl": "10 O at 2.84 to 3.27 Å [2 more O at 3.62 Å]", "Bi": "8 O at 2.39 to 2.55 Å", "C": "3 O (1 at 1.25, 1 at 1.30 and 1 at 1.32 Å)", "O1": "1 C at 1.32 Å, 2 Bi at 2.42 and 2.48 Å and 1 Tl at 3.02 Å", "O2": "1 C at 1.25 Å, 1 Bi at 2.55 Å (C–O–Bi 169°) and 2 Tl at 3.25 and 3.27 Å", "O3": "1 C at 1.30 Å, 1 Bi at 2.39 Å (C–O–Bi 96°) and 2 Tl at 2.84 and 3.01 Å"}, "shortest_distances_of_other_pairs_Å": {"Bi–C": 2.84, "Tl–C": 3.29}, "lowest_mixture_of_other_formulas": [{"formula": "Bi2(CO3)3", "space_group": "I2_13", "share_of_atoms": 0.7, "formation_energy_eV_per_atom": -1.429, "structure_is_by_analogy": true}, {"formula": "Tl2CO3", "space_group": "C2/m", "share_of_atoms": 0.3, "formation_energy_eV_per_atom": -1.226, "structure_is_from": "the Materials Project"}], "energy_above_that_mixture_meV_per_atom": 5}, "structure": {"cell": {"a": 9.013, "b": 9.709, "c": 7.256, "beta": 113.35}, "sites": [["Tl", "4e", 0, 0.1174, 0.25], ["Bi", "4e", 0, 0.595, 0.25], ["C", "8f", 0.2262, 0.3869, 0.265], ["O", "8f", 0.0807, 0.3927, 0.1191], ["O", "8f", 0.1786, 0.2107, 0.717], ["O", "8f", 0.2402, 0.0116, 0.6091]], "relaxed_in": "r²SCAN", "before_relaxation": {"source": "a calculated one from the Alexandria database", "space_group": "C2/c", "cell": {"a": 9.075, "b": 9.847, "c": 7.42, "beta": 113.28}, "sites": [["Tl", "4e", 0, 0.1148, 0.25], ["Bi", "4e", 0, 0.5891, 0.25], ["C", "8f", 0.2259, 0.3828, 0.258], ["O", "8f", 0.0792, 0.3915, 0.1149], ["O", "8f", 0.1804, 0.2144, 0.7288], ["O", "8f", 0.2392, 0.0176, 0.6144]]}}, "notes_on_the_results": {"notes": ["Through its 10 O, Tl shares edges with 4 Tl, 5 Bi and 4 C, and corners with 2 Bi and 2 C. Through its 8 O, Bi shares edges with 5 Tl, 2 Bi and 2 C, and corners with 2 Tl and 4 C. Through its 3 O, C shares edges with 2 Tl and 1 Bi, and corners with 1 Tl and 2 Bi.", "The formation energy is relative to hcp Tl, rhombohedral Bi, graphite and O₂ molecules.", "The relaxed crystal is itself among the listed phases, one from Alexandria.", "No moments survive from a start with parallel spins.", "The band gap is direct, at the zone-boundary point k = (0, 1, 0). The valence bands are as high at a point near k = (0, 0.81, 0), to within 0.01 eV. Here k is in the reciprocal axes of the conventional cell.", "Without spin–orbit coupling, a wide gap in r²SCAN of an oxide of Bi is typically within about 10% of the measured edge of absorption."]}, "run_times": {"relaxation_and_ground_state": ["The learned potential PET-MAD, first guess at the structure, which DFT may not use (20 atoms): 19 s on 4 vCPUs (AMD EPYC).", "r²SCAN single point, 2 runs (20 atoms): 9 s (3×3×3 k-mesh) and 21 s (36 k-points, spin-polarised) on 4 vCPUs (Intel Xeon).", "r²SCAN relaxation, 2 runs (20 atoms): 8 s (36 k-points, 10 steps) and 20 s (144 k-points, 2 steps) on 16 vCPUs.", "r²SCAN single point with band energies (20 atoms, 36 k-points, bands at 106 k-points): 13 s on 16 vCPUs (Intel Xeon).", "r²SCAN single point with band energies (20 atoms, 36 k-points, bands at 17 k-points): 18 s on 4 vCPUs (Intel Xeon).", "r²SCAN+SOC single point with band energies, 2 runs (20 atoms, 3×3×3 k-mesh): 8 s (bands at 13 k-points) and 11 s (with a search for the band edges over many further k-points) on 16 vCPUs (AMD EPYC).", "Together these used 20 vCPU-minutes."]}}